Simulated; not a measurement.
{"formula": "TaRh4Pt2", "space_group": "P1", "property": "electric field gradients and quadrupole couplings", "method": {"name": "r²SCAN", "program": "dft", "known_error": "These runs use's own PAW data, which differ from the ground state's."}, "notes": ["The gradients are for atoms at rest. Vzz is the tensor's principal value of largest size. A coupling is the size of eQVzz/h, for the isotope's tabulated quadrupole moment Q (Stone, IAEA, INDC(NDS)-0833, 2021). A site's number counts its element's sites in the structure's order.", "Spin–orbit coupling is left out, which can move the gradients at and beside Ta and Pt. In our tests it moved some heavy elements' by next to nothing, and Bi's in Bi₂Se₃ by over half."], "caution": "Some of these results are doubtful; see the notes after them.", "values": {"sites": {"Ta1": {"Vzz_1e21_V_per_m2": -5.16, "asymmetry": 0.85, "isotope": "181Ta", "quadrupole_coupling_size_MHz": 396, "highest_NQR_line_MHz": 78.2}, "Ta2": {"Vzz_1e21_V_per_m2": 5.57, "asymmetry": 0.11, "isotope": "181Ta", "quadrupole_coupling_size_MHz": 427, "highest_NQR_line_MHz": 91.3}, "Rh1": {"Vzz_1e21_V_per_m2": 1.36, "asymmetry": 0.22}, "Rh2": {"Vzz_1e21_V_per_m2": -3.81, "asymmetry": 0.61}, "Rh3": {"Vzz_1e21_V_per_m2": -2.77, "asymmetry": 0.63}, "Rh4": {"Vzz_1e21_V_per_m2": -1.62, "asymmetry": 0.37}, "Rh5": {"Vzz_1e21_V_per_m2": 2.07, "asymmetry": 0.72}, "Rh6": {"Vzz_1e21_V_per_m2": -1.83, "asymmetry": 0.77}, "Rh7": {"Vzz_1e21_V_per_m2": -1.28, "asymmetry": 0.98}, "Rh8": {"Vzz_1e21_V_per_m2": 3.53, "asymmetry": 0.44}, "Pt1": {"Vzz_1e21_V_per_m2": -2.91, "asymmetry": 0.41, "Vzz_axis": "at 44° to its shortest bond (to Rh)"}, "Pt2": {"Vzz_1e21_V_per_m2": 7.3, "asymmetry": 0.92, "Vzz_axis": "towards a neighbouring Ta"}, "Pt3": {"Vzz_1e21_V_per_m2": -4.14, "asymmetry": 0.65, "Vzz_axis": "at 40° to its shortest bond (to Rh)"}, "Pt4": {"Vzz_1e21_V_per_m2": 2.95, "asymmetry": 0.52, "Vzz_axis": "at 85° to its shortest bond (to Rh)"}}}, "structure": {"cell": {"a": 5.481, "b": 6.134, "c": 7.273, "alpha": 65.07, "beta": 67.85, "gamma": 77.12}, "sites": [["Ta", "1a", 0, 0, 0], ["Ta", "1a", 0.3587, 0.7095, 0.4334], ["Rh", "1a", 0.066, 0.1408, 0.2931], ["Rh", "1a", 0.1357, 0.2909, 0.578], ["Rh", "1a", 0.2188, 0.4214, 0.8548], ["Rh", "1a", 0.4289, 0.866, 0.7102], ["Rh", "1a", 0.6424, 0.296, 0.5633], ["Rh", "1a", 0.7164, 0.4198, 0.8618], ["Rh", "1a", 0.7856, 0.5826, 0.1403], ["Rh", "1a", 0.8637, 0.7104, 0.423], ["Pt", "1a", 0.2882, 0.5737, 0.1363], ["Pt", "1a", 0.494, 0.005, 0.0047], ["Pt", "1a", 0.5733, 0.1337, 0.2926], ["Pt", "1a", 0.9291, 0.8452, 0.7162]], "relaxed_in": "r²SCAN", "starting_structure": "a calculated one from the Alexandria database"}, "ground_state": {"method": "r²SCAN", "program": "dft", "energy_above_hull_meV_per_atom": 34, "magnetic_order": "none"}, "notes_on_the_results": {"notes": ["By Löwdin's projections in the DFT code, Pt2's d orbitals hold 8.86 electrons, and dxy + dx²−y² − (dxz + dyz)/2 − dz² is +0.05, with z along the axis of Vzz; Pt3's d orbitals hold 8.85 electrons, and dxy + dx²−y² − (dxz + dyz)/2 − dz² is +0.02, with z along the axis of Vzz; Pt4's d orbitals hold 8.87 electrons, and dxy + dx²−y² − (dxz + dyz)/2 − dz² is −0.04, with z along the axis of Vzz. These counts move charge from anions to cations, so they compare only between sites with like neighbours, and to about 0.03 electron. A positive imbalance makes Vzz more positive, but uneven p orbitals, which aren't counted, often outweigh it.", "The gradient at Pt1, Pt2, Pt3 and Pt4 is what is left of large parts that cancel.", "At Ta1, Ta2, Rh1, Rh2, Rh3, Rh4, Rh5, Rh6, Rh7 and Rh8, a coarser mesh of k-points may change the gradient by up to a quarter, or by 0.04 × 10²¹ V/m² where it is small.", "We haven't compared a gradient at Pt1, Pt2, Pt3 and Pt4 with measurement, so the known error doesn't cover it.", "Where the asymmetry is near 1, Vzz's sign and axis say little."]}, "run_times": {"this_property": ["r²SCAN single point with electric field gradients (14 atoms, 1,053 k-points): 3.8 min on 16 vCPUs (Intel Xeon).", "r²SCAN single point with electric field gradients on a coarser k-mesh as a check (14 atoms, 432 k-points): 93 s on 16 vCPUs (Intel Xeon).", "r²SCAN single point (14 atoms, 432 k-points): 1.8 min on 16 vCPUs (Intel Xeon).", "Together these used 1.9 vCPU-hours."]}}